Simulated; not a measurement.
{"formula": "NaSrCrO4", "space_group": "P2_1/m", "property": "relaxed structure and formation energy", "method": {"name": "r²SCAN+U (U = 1 eV on Cr)", "program": "dft", "known_error": "On oxides and halides with a U in our tests, it missed measured formation enthalpies by 0.03 eV per atom and volumes by 1% on average. Its competing phases and elements may have used any of our builds. Put on one zero, their energies agreed within 0.13 meV per atom in nine of ten, but about one magnetic run in fifty ended in another state."}, "notes": ["A learned potential took the relaxation's first steps, and DFT finished it. No distortion of lower symmetry was looked for, except any that an order of spins or orbitals brings, so the crystal may be unstable against one.", "The hull is built from a list of measured and predicted phases of these elements, in the same method. Most of those were relaxed by a learned potential and then loosely by DFT, which in a few left the potential's cell as it was.", "The energies of the metals with a U, and of O₂, F₂ and Cl₂, each have a shift that is fitted to measured formation enthalpies.", "A label such as O1 counts that element's sites, in the structure's order.", "The formation energy is relative to bcc Na, fcc Sr (ferromagnetic in r²SCAN, unlike the real metal; the moments lower that metal by about 8 meV per Sr atom), Cr's fitted energy and O₂'s fitted energy.", "Our list of phases has no other structure of this formula, so none was compared.", "r²SCAN+U can choose the wrong magnetic order, or give one to a crystal that really has none."], "caution": "Some of these results are doubtful; see the notes after them.", "values": {"formation_energy_eV_per_atom": -2.374, "energy_above_hull_meV_per_atom": 26, "band_gap_eV": 0.7, "gap_is_direct": true, "least_direct_gap_eV": 0.7, "density_g_per_cm3": 3.65, "volume_Å3_per_atom": 14.71, "magnetic_order": "ferromagnetic", "kind_of_order_is_decided_in_this_method": false, "net_moment_μB_per_formula_unit": 1.0, "dimensions_of_bonding": 3, "is_polar": false, "nearest_neighbours_Å": {"Cr–O": 1.66, "Na–O": 2.33, "Sr–O": 2.5}, "neighbours": {"Na": "9 O at 2.33 to 3.19 Å and 2 Cr at 2.96 and 3.05 Å", "Sr": "8 O (6 at 2.50 to 2.61 and 2 at 3.08 Å)", "Cr": "4 O (1 at 1.66, 1 at 1.69 and 2 at 1.73 Å) [CrO₄ tetrahedron, angles 99 to 119°]", "O1": "1 Cr at 1.69 Å, 1 Na at 2.48 Å and 3 Sr (1 at 2.50 and 2 at 3.08 Å)", "O2": "1 Cr at 1.66 Å, 1 Sr at 2.50 Å and 4 Na (1 at 2.78, 1 at 3.00 and 2 at 3.19 Å)", "O3": "1 Cr at 1.73 Å, 2 Na at 2.33 and 2.66 Å and 2 Sr at 2.53 and 2.61 Å"}, "shortest_distances_of_other_pairs_Å": {"Sr–Cr": 3.25, "Na–Na": 3.31, "Na–Sr": 3.39}, "lowest_mixture_of_other_formulas": [{"formula": "Na2CrO4", "space_group": "Cmcm", "share_of_atoms": 0.5, "formation_energy_eV_per_atom": -2.0, "structure_is_from": "the Materials Project"}, {"formula": "Sr2CrO4", "space_group": "Pna2_1", "share_of_atoms": 0.5, "formation_energy_eV_per_atom": -2.801, "structure_is_from": "the Materials Project"}], "energy_above_that_mixture_meV_per_atom": 26}, "structure": {"cell": {"a": 5.645, "b": 5.76, "c": 6.739, "beta": 109.94}, "sites": [["Na", "2e", 0.1505, 0.25, 0.017], ["Sr", "2e", 0.2691, 0.25, 0.5566], ["Cr", "2e", 0.7253, 0.25, 0.1793], ["O", "2e", 0.5406, 0.25, 0.3315], ["O", "2e", 0.5912, 0.25, 0.9192], ["O", "4f", 0.0643, 0.5222, 0.7453]], "relaxed_in": "r²SCAN+U (U = 1 eV on Cr)", "before_relaxation": {"source": "a calculated one from the Alexandria database", "space_group": "P2_1/m", "cell": {"a": 5.738, "b": 5.928, "c": 6.789, "beta": 110}, "sites": [["Na", "2e", 0.1403, 0.25, 0.0103], ["Sr", "2e", 0.2644, 0.25, 0.5545], ["Cr", "2e", 0.7195, 0.25, 0.1781], ["O", "2e", 0.5285, 0.25, 0.3259], ["O", "2e", 0.5937, 0.25, 0.9147], ["O", "4f", 0.0703, 0.5245, 0.7432]]}}, "notes_on_the_results": {"notes": ["Another state ties with parallel spins, which are shown by convention.", "Through its 9 O, Na shares faces with 2 Na, 2 Sr and 1 Cr, edges with 2 Na, 2 Sr and 3 Cr, and corners with 4 Na and 5 Sr. Through its 8 O, Sr shares faces with 2 Na, edges with 2 Na, 4 Sr and 3 Cr, and corners with 5 Na, 2 Sr and 2 Cr. Through its 4 O, Cr shares a face with 1 Na, edges with 3 Na and 3 Sr, and corners with 2 Sr.", "The magnetic order is undecided, since the lowest states are too close to rank with confidence.", "The gap depends on the order: in r²SCAN+U and on the same k-points, another state, with opposed spins and no net moment, has a gap that is 0.12 eV wider.", "Occupations of the d shells' natural orbitals, out of 1 for each spin, with U = 1 eV on Cr: Cr, majority 0.97, 0.44, 0.42 × 2, 0.39 and minority 0.39, 0.38, 0.37, 0.33, 0.26.", "The electrons with a U may settle in several states, and this is the lowest that a search found in this cell.", "The band gap is direct, at a point near k = (0.5, 0.38, −0.5). Both edges of the gap belong to the majority spin. Here k is in the reciprocal axes of the conventional cell.", "In our tests on oxides of tetravalent or pentavalent Cr, so narrow a gap in r²SCAN with a U was typically a quarter of HSE06's. So it may be several times too narrow, though the only one that we could set against measurement was too wide."]}, "run_times": {"relaxation_and_ground_state": ["The learned potential PET-OMat, first guess at the structure, which DFT may not use (14 atoms): 8 s on 4 vCPUs (AMD EPYC).", "r²SCAN+U single point, 8 runs (14 atoms): from 15 s (24 k-points, spin-polarised, light settings) to 47 s (48 k-points, spin-polarised) on 4 vCPUs (Intel Xeon), summing to 3.6 min.", "r²SCAN+U single point, 16 runs (spin-polarised): from 8 s (28 atoms, 48 k-points, light settings) to 98 s (28 atoms, 100 k-points) on 16 vCPUs, summing to 6.0 min.", "r²SCAN+U search for the lowest filling of the orbitals, 2 runs (14 atoms, 18 k-points, spin-polarised, light settings): 14 s to 3.2 min each on 4 vCPUs (Intel Xeon).", "r²SCAN+U relaxation (14 atoms, 100 k-points, spin-polarised, 7 steps): 31 s on 16 vCPUs (Intel Xeon).", "r²SCAN+U single point with band energies, 2 runs (14 atoms, 200 k-points, spin-polarised): 13 s (bands at 193 k-points) and 27 s (bands at 28 k-points) on 16 vCPUs.", "Together these used 2.4 vCPU-hours."]}}